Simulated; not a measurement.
{"formula": "CaCu9Ge4", "space_group": "I4/mcm", "property": "relaxed structure and formation energy", "method": {"name": "r²SCAN", "program": "dft", "known_error": "On alloys and other crystals with few anions or none in our tests, it missed measured formation enthalpies by 0.05 eV per atom and volumes by 1.5% on average. Its competing phases and elements may have used any of our builds. Put on one zero, their energies agreed within 0.13 meV per atom in nine of ten, but about one magnetic run in fifty ended in another state."}, "notes": ["A learned potential took the relaxation's first steps, and DFT finished it. No distortion of lower symmetry was looked for, except any that an order of spins or orbitals brings, so the crystal may be unstable against one.", "The hull is built from a list of measured and predicted phases of these elements, in the same method. Most of those were relaxed by a learned potential and then loosely by DFT, which in a few left the potential's cell as it was.", "In our tests the cohesive energies of 22 transition metals missed by 0.4 eV per atom on average, and a compound carries its elements' errors in proportion.", "The states at the Fermi level are averaged over about 0.1 eV.", "A label such as Cu1 counts that element's sites, in the structure's order.", "The formation energy is relative to fcc Ca, fcc Cu and diamond Ge.", "Our list of phases has no other structure of this formula, so none was compared."], "values": {"formation_energy_eV_per_atom": -0.151, "energy_above_hull_meV_per_atom": 0, "cohesive_energy_eV_per_atom": 3.91, "band_gap_eV": 0.0, "states_at_fermi_level_per_eV_per_atom": 0.19, "unenhanced_sommerfeld_coefficient_mJ_per_K2_per_mol_of_atoms": 0.44, "density_g_per_cm3": 7.6, "volume_Å3_per_atom": 14.09, "magnetic_order": "none", "dimensions_of_bonding": 3, "is_polar": false, "nearest_neighbours_Å": {"Cu–Ge": 2.44, "Cu–Cu": 2.45, "Ca–Ge": 3.36}, "neighbours": {"Ca": "8 Ge at 3.36 Å and 16 Cu (8 at 3.38 and 8 at 3.42 Å)", "Cu1": "8 Cu (4 at 2.49 and 4 at 2.51 Å) and 4 Ge at 2.52 Å [icosahedron]", "Cu2": "6 Cu at 2.45 to 2.72 Å, 4 Ge (2 at 2.56 and 2 at 2.63 Å) and 2 Ca at 3.42 Å", "Cu3": "4 Ge (1 at 2.44, 1 at 2.46 and 2 at 2.57 Å), 6 Cu at 2.51 to 2.73 Å and 2 Ca at 3.38 Å", "Ge": "9 Cu at 2.44 to 2.63 Å, 1 Ge at 2.87 Å and 2 Ca at 3.36 Å"}, "lowest_mixture_of_other_formulas": [{"formula": "Cu", "share_of_atoms": 0.5}, {"formula": "CaCu2Ge2", "space_group": "I4/mmm", "share_of_atoms": 0.357, "formation_energy_eV_per_atom": -0.414, "structure_is_from": "the Materials Project"}, {"formula": "Ge", "share_of_atoms": 0.143}], "energy_above_that_mixture_meV_per_atom": -3}, "structure": {"cell": {"a": 8.178, "c": 11.796}, "sites": [["Ca", "4a", 0, 0, 0.25], ["Cu", "4d", 0, 0.5, 0], ["Cu", "16k", 0.0626, 0.2024, 0], ["Cu", "16l", 0.118, 0.618, 0.3211], ["Ge", "16l", 0.1792, 0.6792, 0.1218]], "relaxed_in": "r²SCAN", "before_relaxation": {"source": "a calculated one from the Alexandria database", "space_group": "I4/mcm", "cell": {"a": 8.282, "c": 11.937}, "sites": [["Ca", "4a", 0, 0, 0.25], ["Cu", "4d", 0, 0.5, 0], ["Cu", "16k", 0.0626, 0.2018, 0], ["Cu", "16l", 0.1183, 0.6183, 0.3211], ["Ge", "16l", 0.1793, 0.6793, 0.1226]]}}, "notes_on_the_results": {"notes": ["The relaxed crystal is itself among the listed phases, one built by analogy with a form of SrCu₉Ge₄.", "No lower state came from starting with parallel spins."]}, "run_times": {"relaxation_and_ground_state": ["The learned potential PET-MAD, first guess at the structure, which DFT may not use (28 atoms): 13 s on 4 vCPUs (AMD EPYC).", "r²SCAN single point, 2 runs (28 atoms): 30 s (72 k-points, light settings) and 37 s (3×3×3 k-mesh, spin-polarised) on 4 vCPUs (Intel Xeon).", "r²SCAN single point, 3 runs (28 atoms): from 21 s (6×6×6 k-mesh) to 24 s (72 k-points, spin-polarised, light settings) on 16 vCPUs (Intel Xeon), summing to 67 s.", "r²SCAN relaxation (28 atoms, 5×5×5 k-mesh, 4 steps): 21 s on 16 vCPUs (Intel Xeon).", "r²SCAN single point with band energies (28 atoms, 5×5×5 k-mesh, bands at 59 k-points): 43 s on 16 vCPUs (Intel Xeon).", "Together these used 40 vCPU-minutes."]}}